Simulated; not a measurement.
{"formula": "C2H8MnN10", "space_group": "P2_1", "property": "altermagnetism and spin splitting", "method": {"name": "r²SCAN+rVV10", "program": "dft", "known_error": "Its classing of a given order agreed with a second analysis for all 137 antiferromagnets in our tests, so it is as sure as the calculated order and structure."}, "notes": ["The remaining notes are on the crystal's structure and ground state.", "r²SCAN makes azides too stable beside N₂. So an azide can seem stable though the real one would release energy by giving off N₂.", "Without a U, the gap in r²SCAN+rVV10 of a compound with moments on an open d shell can be several times too narrow.", "r²SCAN+rVV10 can choose the wrong magnetic order, or give one to a crystal that really has none."], "caution": "The crystal's structure or ground state is in some doubt; see the notes after the results.", "structure": {"cell": {"a": 6.088, "b": 9.895, "c": 6.912, "beta": 93.94}, "sites": [["Mn", "2a", 0.0899, 0.001, 0.2579], ["C", "2a", 0.3766, 0.4044, 0.273], ["C", "2a", 0.5002, 0.1338, 0.8166], ["N", "2a", 0.0268, 0.1224, 0.5105], ["N", "2a", 0.0261, 0.174, 0.0684], ["N", "2a", 0.059, 0.728, 0.4773], ["N", "2a", 0.0705, 0.7731, 0.9691], ["N", "2a", 0.1487, 0.832, 0.4635], ["N", "2a", 0.1669, 0.8736, 0.0121], ["N", "2a", 0.2495, 0.4352, 0.7818], ["N", "2a", 0.4058, 0.4915, 0.733], ["N", "2a", 0.4358, 0.9991, 0.739], ["N", "2a", 0.4382, 0.0495, 0.3146], ["H", "2a", 0.2495, 0.4527, 0.3527], ["H", "2a", 0.3123, 0.3817, 0.126], ["H", "2a", 0.3216, 0.9559, 0.8257], ["H", "2a", 0.359, 0.0113, 0.6036], ["H", "2a", 0.3523, 0.1927, 0.8342], ["H", "2a", 0.3981, 0.6839, 0.2852], ["H", "2a", 0.4072, 0.6204, 0.0447], ["H", "2a", 0.4356, 0.3124, 0.3458]], "relaxed_in": "r²SCAN+rVV10", "starting_structure": "a measured one from the Crystallography Open Database"}, "values": {"is_altermagnet": false, "largest_spin_moment_within_a_sphere_μB": 4.08, "best_other_order_less_best_altermagnet_meV_per_magnetic_atom": -22}, "ground_state": {"method": "r²SCAN+rVV10", "program": "dft", "energy_above_hull_meV_per_atom": 297, "magnetic_order": "antiferromagnetic"}, "notes_on_the_results": {"notes": ["In the calculated order, spins are opposed in all of the Mn–Mn pairs at 6.09 Å and in all at 6.11 Å. The real crystal's pattern can be another.", "It isn't an altermagnet, since a translation takes one spin's atoms to the other's, which makes the two spins' bands the same at every k-point. Of the orders that were searched, the best altermagnet lies 22 meV per Mn higher. That compares the best order of each sort on the structure and k-points of the search's rougher runs, and so leaves out what each gains by relaxing.", "The remaining notes are on the crystal's structure and ground state.", "Its volume ends 7% smaller than in the measured structure from which it began."]}}